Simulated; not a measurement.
{"formula": "NaAcCl4", "space_group": "I4_1/amd", "property": "spin–orbit splittings at the band edges", "method": {"name": "r²SCAN with spin–orbit coupling", "program": "dft", "known_error": "In our tests on 11 semiconductors with no atom heavier than tellurium, r²SCAN's split-off energies were typically 5% under the measured ones (in Carrier and Wei, arXiv:cond-mat/0403409), while its gaps are usually too narrow, and its spin splittings have had only one test against measurement (Sakano et al., arXiv:1205.3005)."}, "notes": ["The bands, and so the gap, were made self-consistent with spin–orbit coupling, with no atom moved.", "The crystal has an inversion, which with time reversal keeps every level twofold, so no band's spins are split.", "Coordinates of k are in the reciprocal axes of the conventional cell.", "The remaining notes are on the crystal's structure and ground state.", "The gap of a halide in r²SCAN+rVV10 is typically 25 to 35% too narrow, by our tests."], "caution": "The crystal's structure or ground state is in some doubt; see the notes after the results.", "structure": {"origin_choice": 2, "cell": {"a": 6.921, "c": 13.847}, "sites": [["Na", "4a", 0, 0.75, 0.125], ["Ac", "4b", 0, 0.25, 0.375], ["Cl", "16f", 0.2513, 0, 0]], "relaxed_in": "r²SCAN+rVV10", "starting_structure": "a calculated one from the Alexandria database"}, "values": {"r²SCAN_gap_without_the_coupling_eV": 5.06, "r²SCAN_gap_with_the_coupling_eV": 5.07, "valence_top_at": "Γ", "conduction_bottom_at": "near k = (0, 0, 0.85)", "valence_spin_splitting_meV": 0, "valence_spin_splitting_coefficient_α_eV_Å": 0, "conduction_spin_splitting_meV": 0, "conduction_spin_splitting_coefficient_α_eV_Å": 0}, "ground_state": {"method": "r²SCAN+rVV10", "program": "dft", "energy_above_hull_meV_per_atom": 60, "magnetic_order": "none"}, "notes_on_the_results": {"notes": ["Without the coupling, neither edge is a threefold level that lies clear of the other bands, so no split-off energy is given.", "The remaining notes are on the crystal's structure and ground state.", "Another structure of this formula, one built by analogy with a form of NaErCl₄, in space group P2/c, lies 24 meV per atom below the crystal."]}, "run_times": {"this_property": ["r²SCAN single point, 2 runs (12 atoms): 14 s (32 k-points) and 26 s (147 k-points) on 4 vCPUs (Intel Xeon).", "r²SCAN single point with band energies, 4 runs (12 atoms, 32 k-points): from 18 s (bands at 5 k-points) to 42 s (bands at 41 k-points) on 4 vCPUs (Intel Xeon), summing to 1.8 min.", "r²SCAN+SOC single point with band energies (12 atoms, 32 k-points, with a search for the band edges over many further k-points): 57 s on 16 vCPUs (AMD EPYC).", "Together these used 25 vCPU-minutes."]}}